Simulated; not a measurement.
{"formula": "WSe2", "space_group": "P6_3/mmc", "property": "the electronic and static permittivities, Born charges and optical vibrations at Γ", "method": {"name": "the dielectric response, starting from the crystal as relaxed in r²SCAN0", "program": "our DFT code", "run_in": "r²SCAN0", "by_quantity": ["birefringence: r²SCAN0, of the electrons alone, at long wavelengths; in size", "refractive index: r²SCAN0, of the electrons alone, at long wavelengths"], "in_general": "Perturbation theory gives the electronic permittivity and, except in most magnets, the Born charges. Where it can't take the ground state's functional, another stands in. Harmonic vibrations give the ions' part. Against measurements, r²SCAN's electronic permittivity was typically 5% off (HSE06's 2%), at worst 31% high or 66% low, and the top frequency 3%. Across 120 crystals, r²SCAN's static permittivity was typically 4% off below 20, and 21% above. Our DFT code gives the electrons' response and force constants. A repeat uses VASP. Our own scripts take slopes where runs give only forces or Berry phases, impose symmetry and sum rules, find the modes, and apply Gonze and Lee's formulas.", "caveats": ["Our DFT code calculated the response to a field and the vibrations at Γ by perturbation theory in r²SCAN0, for the relaxed crystal. The field's k-mesh was a little too coarse. So the response is corrected by two thirds of the change that r²SCAN shows from that mesh to a converged one, since HSE06's electronic permittivity changed by about that share in our tests.", "Those differ slightly, which adds to the error of any difference between the runs, and can by itself fail a check."]}, "caution": "Some of these results are doubtful; see the notes after them.", "structure": {"cell": {"a": 3.285, "c": 13.756}, "sites": [["W", "2c", "1/3", "2/3", 0.25], ["Se", "4f", "1/3", "2/3", 0.6299]], "relaxed_in": "r²SCAN0", "starting_structure": "a measured one from the Crystallography Open Database"}, "values": {"electronic_permittivity": 10.23, "static_permittivity": 10.4, "refractive_index": 3.198, "birefringence": 1.398, "lowest_optical_vibration_at_Γ_in_cm⁻¹": 15, "highest_vibration_at_Γ_without_the_longitudinal_shift_in_cm⁻¹": 325, "highest_vibration_at_Γ_with_the_longitudinal_shift_in_cm⁻¹": 325}, "notes_on_the_results": {"notes": ["Our DFT code calculated the response to a field and the vibrations at Γ by perturbation theory in r²SCAN0, for the relaxed crystal. The field's k-mesh was a little too coarse. So the response is corrected by two thirds of the change that r²SCAN shows from that mesh to a converged one, since HSE06's electronic permittivity changed by about that share in our tests. Uncorrected, its mean is 9.97.", "Electronic permittivity ε∞, with the ions held: 12.93 in the plane of a and b and 4.83 along c, with a mean of 10.23. Well below the gap and above the vibrations, the mean gives a refractive index of 3.198, and the birefringence is 1.398, with the lower index for a field along c.", "Born charges in e, as means over directions: W −0.95 (principal values −1.20, −1.20 and −0.44), Se +0.47 (principal values +0.22, +0.60 and +0.60).", "Static permittivity, with the ions free and the cell held: 13.1 in the plane of a and b and 4.84 along c, with a mean of 10.4. Of the 0.13 that the ions add to the mean, 0.13 comes from the vibration at 261 cm⁻¹ (kinetic energy 54% Se and 46% W). The polar vibrations' mean frequency, weighted by what each adds and taken over inverse squares, is 263 cm⁻¹.", "Optical vibrations at Γ, without the longitudinal shift, in cm⁻¹: 15 (×2), 22, 183 (×2), 184 (×2), 261* (×2), 261 (×2), 262, 263, 324*, 325. Those marked * are infrared-active. The lowest one's kinetic energy is 54% W and 46% Se, and the highest one's 54% Se and 46% W. With the field that a long polar wave brings, the highest frequency in any direction is 325 cm⁻¹.", "The lowest frequency is too near zero to tell whether the crystal would distort, since for such a vibration a real one under 20 cm⁻¹ can't be told from an imaginary one."], "on_the_method": {"caveats": ["The lowest frequency is too near zero to tell whether the crystal would distort, since for such a vibration a real one under 20 cm⁻¹ can't be told from an imaginary one."]}}, "run_times": {"this_calculation": ["Our DFT code, r²SCAN0 DFPT Γ-point phonons with their ground state (6 atoms, 128 k-points): 88 s on 32 vCPUs (AMD EPYC).", "Our DFT code, r²SCAN0 single point (6 atoms, 54 k-points): 15 s on 16 vCPUs (Intel Xeon).", "Our DFT code, r²SCAN0 DFPT permittivity and Born charges with their ground state (6 atoms, 54 k-points): 67 s on 16 vCPUs (AMD EPYC).", "Our DFT code, r²SCAN DFPT permittivity and Born charges with their ground state (6 atoms, 54 k-points): 53 s on 4 vCPUs (Intel Xeon).", "Our DFT code, r²SCAN DFPT permittivity and Born charges with their ground state (6 atoms, 128 k-points, 128-point k-mesh for the density and further k-points of its own for the field's response): 37 s on 4 vCPUs (Intel Xeon).", "Together these used 75 vCPU-minutes."]}}